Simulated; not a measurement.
{"formula": "MnPd", "space_group": "P4/mmm", "property": "altermagnetism and spin splitting", "method": {"name": "r²SCAN", "program": "dft", "known_error": "Its classing of a given order agreed with a second analysis for all 137 antiferromagnets in our tests, so it is as sure as the calculated order and structure."}, "notes": ["In the calculated order, spins are opposed in all of the Mn–Mn pairs at 2.85 Å and in none at 3.63 Å. The real crystal's pattern can be another.", "The remaining notes are on the crystal's structure and ground state.", "r²SCAN can give a metal moments that are too large, or that the real one lacks, and can choose the wrong order.", "r²SCAN's large moments on Mn made several metals' volumes over 5% too large in our tests."], "caution": "The crystal's structure or ground state is in some doubt; see the notes after the results.", "values": {"is_altermagnet": false, "largest_spin_moment_within_a_sphere_μB": 4.12}, "measured": ["Measured on MnPd (CuAuI type, P4/mmm): ordered moment 4.4 μB (for Mn, 298 K, neutron diffraction)."], "structure": {"cell": {"a": 2.847, "c": 3.626}, "sites": [["Mn", "1a", 0, 0, 0], ["Pd", "1d", 0.5, 0.5, 0.5]], "relaxed_in": "r²SCAN", "starting_structure": "a calculated one from the Materials Project"}, "ground_state": {"method": "r²SCAN", "program": "dft", "energy_above_hull_meV_per_atom": 0, "magnetic_order": "antiferromagnetic"}, "notes_on_the_results": {"notes": ["It isn't an altermagnet, since a translation takes one spin's atoms to the other's, which makes the two spins' bands the same at every k-point. None of the orders that were searched is one.", "The remaining notes are on the crystal's structure and ground state.", "The crystal's relaxation began in space group Pm-3m with 2 atoms in the primitive cell, and didn't keep that symmetry.", "Against the structure on which the magnetic orders were first compared, the lowest one's relaxation strains the crystal by up to 15.3%."]}}